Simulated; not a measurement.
{"defect": "one of the stack's own C–C bonds", "passivant": "Cl", "place": "1.1 Å into the 4H-SiC from interface 1, the Si face, (0001), of 4H-SiC under SiO₂", "stack": "SiO₂ on the polar faces of 4H-SiC (model 4)", "series": ["the passivants of one bond (at C155–C169, one of the stack's own C–C bonds) in a stack of SiO₂ on the polar faces of 4H-SiC (model 4), by the passivant"], "model": "The clean cell has 280 atoms and is 11.1 × 11.1 Å in the plane. It repeats 15 Å of 4H-SiC and 11 Å of amorphous SiO₂, with no vacuum. In the plane the 4H-SiC has r²SCAN's lattice constant (a = 3.078 Å). The film is one small, fully bonded network of about 2.3 g/cm³, which stands in for the glass. Interface 1 has 11 Si–O bonds to the film, with one C adatom on a hollow between three Si (the H3 site) and one C atom on a Si site of the top plane. Interface 2 has six C–Si and three C–O bonds to the film. The cell is one of 48 networks that were annealed by switching bonds under a model of springs, with eight H atoms on chosen sorts of site. The learned potential PET-MAD relaxed the lowest, and r²SCAN chose among eight for a low energy, a clean gap, a small field in the channel and a usual density. The cell was aged until 47 anneals and pushes with PET-MAD proposed nothing that r²SCAN put 0.01 eV lower. r²SCAN then relaxed its atoms and its period. A real interface has many local structures, and this is only one.", "method": "Plane-wave PAW DFT in our DFT code, with waves that fade out about a cutoff of 510 eV and end at 561, the one k-point (¼, ¼, ¼) and 0.01 eV of Gaussian smearing. The meta-GGA r²SCAN and the screened hybrid HSE06 each relaxed all the atoms, at a fixed lattice. The learned potential PET-MAD, which knows no charge, relaxed 44 starts of the bare defect and 42 with the passivant, and proposed their forms. Rough neutral single points, and then the relaxed states' orbitals, suggested which charges could be stable with the Fermi level between about -1.6 and 4.7 eV on HSE06's scale below. No charge past ±4 was tried, nor past ±2 in a cell that differs from the clean one only by an O atom or an added H. r²SCAN relaxed the likeliest forms, and any that were built by rule, with the charge +2, +1, 0, −1 or −2 when bare and +3, +2, +1, 0, −1, −2 or −3 with the passivant. In each charge that the bare defect or the passivated one held, it also relaxed any new form among the lowest two that another learned potential found from those forms and 32 or more distortions. For the bare and the passivated defect that search had two rounds, whose starts and forms are counted together, repeats included. The second had more and other distortions, and handed up to twice as many forms to r²SCAN. HSE06 relaxed the lowest of them, and further starts. Each charge's lowest state was then solved again with a free spin and a search for lower electronic states. A charge counts only if it stays at the defect, and its periodic images are removed by this study's own solution of Komsa and Pasquarello's model for layered dielectrics. The single points are only of the charges that HSE06 holds. So small a cell can't show a shallow level. A layer's band edges are calculated apart, in the same functional on a k-mesh, and lined up by the potential at its inner atoms. They are the bulk material's, and lack a thin layer's confinement, though a monolayer's are those of the lone sheet. A crystal's have r²SCAN's shift from spin–orbit coupling, which nothing else has, and a glass's lie in the tails of its bands. No energy has vibrations or temperature.", "known_errors": "Against 10 measured activation energies of H₂'s reaction with dangling bonds and of the H's loss, with zero-point terms, HSE06 was 0.35 eV off on average (16% of their size). That missed our marks, but beat predicting no change between like cases. The others' mean misses were: HISS 0.36 eV (17%), r²SCAN 0.39 eV (18%). At the Si and Ge of a channel, its barriers counted from H₂ in the gas were on average 0.33 eV too low (21%), and its energies to free an H atom 0.48 eV too high (18%). Some of the measured barriers count from H₂ dissolved in the oxide, which could move that first error by 0.1 eV (6%) either way. Those are all in Si, SiGe, SiC or SiO₂, and no other material's, passivant's or step's energy was checked. r²SCAN's anharmonic X–H stretches were on average 2.6% from 12 measured ones, some of them on free surfaces. That failed our check, as it did no better between like cases than predicting no change. Against 10 measured levels of dangling bonds at Si and SiC under SiO₂, HSE06 was 0.58 eV off on average (28% of the gap). That failed our check, as it did no better between like cases than predicting no change. On Si its +1/0 levels were on average 0.31 eV too low (28%), and its 0/−1 levels 0.13 eV too high (12%). On SiC those of a C adatom over a second-layer C, which may not be the measured centre, were 2.01 eV too high (62%). On the hollow site, which was tried afterwards, its +1/0 level was 0.43 eV too low (13%), and its 0/−1 level 0.92 eV too high (28%). Against 46 measured levels of main-group defects in bulk crystals, placed in the middle of such stacks' channels, HSE06 gave a value for 43, and was 0.13 eV off on average (7% of the gap). That missed our marks, but beat predicting no change between like cases. Against 24 measured levels of transition metals placed likewise, HSE06 was 0.18 eV off on average (13% of the gap). That passed our check. Against 9 measured levels in insulators, which are less surely assigned, HSE06 gave a value for 7, and was 0.54 eV off on average (8% of the insulator's calculated gap), mostly too low. That missed our marks, but beat predicting no change between like cases. Against 36 measured valence offsets at insulators, HSE06 was 0.73 eV off on average (36% of their size), mostly too low. That missed our marks, but beat predicting no change between like cases. HSE06's isotropic hyperfine couplings were a median of 22% from 9 measured ones. That missed our marks, but beat predicting no change between like cases. This stack's HSE06 barrier for holes from 4H-SiC into amorphous SiO₂, at its (0001) face, is 0.30 eV (11%) under the median of 4 laboratories' measurements, which span 1.1 eV. This stack's HSE06 barrier for electrons from the valence edge of 4H-SiC into amorphous SiO₂, at its (0001) face, is 1.05 eV (18%) under one laboratory's measurement. A 4×4 k-mesh moved r²SCAN's formation energies of seven defects by up to 0.03 eV (about 1%) in a stack on Si that is 12 Å wide, and a Si vacancy's by 0.18 eV (about 5%) in one of 11 Å. The search for forms had one round unless the method says two, and it can miss a lower one, above all in a glass. After one round, a harder search put some charge over 0.1 eV lower in r²SCAN in 18 of 70 random defects, by 0.55 eV on average (19% of those formation energies) and up to 1.3. After two, a third round did so in 8 of 50 others, by 0.47 eV on average (23% of those formation energies) and up to 1.0. A state with fewer than two unpaired electrons had our DFT code's light search for lower electronic states, and its standard one lowered none of 180 such states. In 139 defects, VASP's r²SCAN levels on the same structures differed by 0.02 eV on average (0.8% of the first layer's HSE06 gap). In 73 cases drawn at random, a wider search from another seed found a passivated form over 0.1 eV lower in r²SCAN for 21, by up to 3.44 eV (74% of its binding energy). In 69 cases, VASP's r²SCAN binding energy on the same structures differed by 0.03 eV on average (0.5%).", "notes": ["In HSE06's charge +1 the passivant has left the defect's own atoms, and bonds to C152.", "In HSE06's charge 0 the passivant has left the defect's own atoms, and bonds to C152.", "In HSE06's charge −1 the passivant has left the defect's own atoms, and bonds to Si190.", "Bare: In HSE06's charge +2 and +1 one of the stack's own H atoms has left its bond (C169–H183), which makes another defect. Its energy and levels include that reaction.", "Bare: At a level outside the gap of 4H-SiC, one of the two charges would in time give its carrier to those bands. It stays at the defect here, since this thin cell's gap is wider or its own atoms hold it.", "With the passivant: In HSE06's charge +1 and 0 one of the stack's own H atoms has left its bond (C169–H183), which makes another defect. Its energy and levels include that reaction.", "With the passivant: In charge −1 it lies 0.1 Å into the amorphous SiO₂ from interface 1, the Si face, (0001), of 4H-SiC under SiO₂."], "conventions": "Edges, levels and orbitals count from each functional's own valence edge of 4H-SiC, where that layer comes nearest to the bare defect. A built-in field makes that edge vary with depth, which moves any energy that changes the charge. A binding energy is what it takes to remove the passivant, and a reaction energy is negative where passivation gives energy off. An energy at an edge or at mid-gap has the Fermi level there in 4H-SiC, and each defect in its lowest held charge. Atoms keep their numbers in the clean stack, added ones follow those, and z runs across the layers. Each near atom is at its periodic image nearest the defect, so a bond may cross the cell's edge. An IAO charge is an atom's charge in our DFT code's intrinsic atomic orbitals.", "band_edges_eV": {"HSE06": {"4H-SiC": {"valence": 0.0, "conduction": 3.13}, "amorphous SiO₂": {"valence": -2.52, "conduction": 4.95}}, "HISS": {"4H-SiC": {"valence": 0.0, "conduction": 3.67}, "amorphous SiO₂": {"valence": -2.87, "conduction": 5.67}}, "TASK": {"4H-SiC": {"valence": 0.0, "conduction": 2.96}, "amorphous SiO₂": {"valence": -2.3, "conduction": 6.19}}, "r²SCAN": {"4H-SiC": {"valence": 0.0, "conduction": 2.6}, "amorphous SiO₂": {"valence": -2.1, "conduction": 4.26}}, "G₀W₀ from HSE06, in the bulk crystal, on HSE06's scale, with no like correction to the defect's levels": {"known_error": "G₀W₀'s edges aren't shown to be better than the hybrids'. It has no vertex terms or vibrations, its gap of Si is 1.41 eV, or 26% over the 1.12 measured at room temperature, and a start from r²SCAN made seven crystals' gaps 6 to 15% narrower.", "4H-SiC": {"valence": -0.68, "conduction": 3.01}}}, "binding_energy_eV": {"against a free Cl atom": {"with both in charge +1": {"HSE06": 2.15, "HISS": 2.21, "r²SCAN": 2.52}, "with both in charge 0": {"HSE06": -0.12, "HISS": 0.03, "r²SCAN": 0.23}, "with both in charge −1": {"HSE06": 2.97, "HISS": 2.92, "r²SCAN": 3.14}, "at the valence edge": {"HSE06": 1.07, "HISS": 0.98, "r²SCAN": 1.23}, "at mid-gap": {"HISS": 0.08, "r²SCAN": 0.7}, "at the conduction edge": {"HSE06": 1.75, "HISS": 1.92, "r²SCAN": 2.0}}}, "reaction_energy_at_mid-gap_eV": {"exchanging atoms with Cl₂ molecules": {"HSE06": 1.12, "HISS": 1.13, "r²SCAN": 0.6}, "from HCl, giving off 1/2 H₂": {"HSE06": 2.1, "HISS": 2.15, "r²SCAN": 1.57}}, "effect on the gap of 4H-SiC": {"bare, it has a deep level in the gap; with the passivant, it has a deep level in the gap": ["HSE06", "HISS"], "bare, it is neutral across the gap; with the passivant, it has a deep level in the gap": ["TASK", "r²SCAN"]}, "lowest_held_charges_as_the_Fermi_level_rises_through_that_gap": {"bare": {"HSE06": ["+2", "0"], "HISS": ["+2", "0"], "TASK": ["0"], "r²SCAN": ["0"]}, "passivated": {"HSE06": ["+1", "−1"], "HISS": ["+1", "0", "−1"], "TASK": ["+1", "−1"], "r²SCAN": ["+1", "−1"]}}, "charge_transition_levels_eV": {"bare": {"+2/+1, which are never the lowest together in HSE06": {"HSE06": 1.08, "HISS": 1.22, "TASK": 0.76, "r²SCAN": 0.67}, "+2/0": {"HSE06": 0.1, "HISS": 0.29, "TASK": -0.44, "r²SCAN": -0.31}, "+1/0, which are never the lowest together in HSE06": {"HSE06": -0.89, "HISS": -0.63, "TASK": -1.63, "r²SCAN": -1.29}, "0/−1, which are never the lowest together in HSE06": {"HSE06": 4.35, "HISS": 4.68, "TASK": 3.89, "r²SCAN": 3.75}, "0/−2": {"HSE06": 4.03, "HISS": 4.43, "TASK": 3.61}, "−1/−2, which are never the lowest together in HSE06": {"HSE06": 3.71, "HISS": 4.19, "TASK": 3.33}}, "passivated": {"+1/0, which are never the lowest together in HSE06": {"HSE06": 1.38, "HISS": 1.54, "TASK": 1.1, "r²SCAN": 1.0}, "+1/−1": {"HSE06": 1.32, "HISS": 1.66, "TASK": 0.93, "r²SCAN": 0.92}, "0/−1, which are never the lowest together in HSE06": {"HSE06": 1.27, "HISS": 1.78, "TASK": 0.75, "r²SCAN": 0.84}}}, "agreement_of_the_functionals": {"spread_of_the_binding_energy_at_mid-gap": "0.62 eV, where HSE06's binding energy is 0.19 eV", "all_give_the_reaction_with_the_elements_one_sign": true}, "bare_at_mid-gap_in_HSE06": [{"charge": "0", "net_spin_moment_mu_B": 0, "atoms": [{"atom": "C155", "bonds_angstrom": {"C169": 1.641, "Si173": 1.91, "Si140": 1.923, "Si172": 1.94}, "bond_angles_degrees": [103.2, 105.0, 106.6, 109.7, 115.0, 116.3], "iao_charge": -0.79, "iao_charge_in_the_clean_stack": -0.79}, {"atom": "C169", "bonds_angstrom": {"H183": 1.092, "C152": 1.638, "C153": 1.638, "C155": 1.641}, "bond_angles_degrees": [105.1, 105.3, 105.5, 113.0, 113.3, 113.6], "iao_charge": -0.1, "iao_charge_in_the_clean_stack": -0.1}], "distances_across_the_defect_angstrom": {"C155–C169": 1.64}, "largest_move_of_a_host_atom_angstrom": {"within 5 Å": 0.0, "beyond": 0.01}, "included_correction_for_periodic_images_eV": 0.0}], "passivated_in_HSE06": [{"charge": "+1", "net_spin_moment_mu_B": 0, "atoms": [{"atom": "Cl281", "bonds_angstrom": {"C152": 1.703}, "iao_charge": 0.16}, {"atom": "C155", "bonds_angstrom": {"C152": 1.473, "Si140": 1.961, "Si173": 1.991, "Si172": 1.992}, "bond_angles_degrees": [97.9, 101.5, 106.0, 109.8, 116.0, 124.8], "iao_charge": -0.74, "iao_charge_in_the_clean_stack": -0.79}, {"atom": "C169", "bonds_angstrom": {"C152": 1.469, "Si137": 1.952, "Si177": 1.975, "Si166": 1.985}, "bond_angles_degrees": [97.9, 101.6, 106.7, 109.1, 116.6, 124.0], "iao_charge": -0.75, "iao_charge_in_the_clean_stack": -0.1}, {"atom": "Si137", "bonds_angstrom": {"C124": 1.863, "C132": 1.872, "C121": 1.89, "C169": 1.952}, "bond_angles_degrees": [105.6, 106.4, 107.5, 110.2, 113.5, 113.6], "iao_charge": 1.04, "iao_charge_in_the_clean_stack": 1.03}, {"atom": "C152", "bonds_angstrom": {"C169": 1.469, "C155": 1.473, "Cl281": 1.703}, "bond_angles_degrees": [113.2, 114.4, 131.4], "iao_charge": 0.13, "iao_charge_in_the_clean_stack": -0.79}, {"atom": "Si166", "bonds_angstrom": {"O264": 1.641, "C157": 1.86, "C151": 1.876, "C169": 1.985}, "bond_angles_degrees": [103.8, 107.8, 109.0, 111.4, 111.9, 112.8], "iao_charge": 1.28, "iao_charge_in_the_clean_stack": 1.27}, {"atom": "Si177", "bonds_angstrom": {"O246": 1.627, "C159": 1.855, "C154": 1.874, "C169": 1.975}, "bond_angles_degrees": [102.8, 104.2, 109.3, 111.3, 112.8, 116.6], "iao_charge": 1.29, "iao_charge_in_the_clean_stack": 1.26}, {"atom": "C153", "bonds_angstrom": {"H183": 1.076, "Si170": 1.83, "Si167": 1.846, "Si138": 1.868}, "bond_angles_degrees": [103.1, 103.5, 106.9, 112.2, 114.0, 115.7], "iao_charge": -1.03, "iao_charge_in_the_clean_stack": -0.8}], "distances_across_the_defect_angstrom": {"C155–C169": 2.68}, "new_bonds_angstrom": {"Si137–C169": 1.95, "C152–C155": 1.47, "C152–Cl281": 1.7, "C153–H183": 1.08, "Si166–C169": 1.99, "C169–Si177": 1.98}, "broken_bonds_angstrom": {"Si137–C152": 2.92, "C152–Si166": 3.06, "C152–Si177": 2.62, "C153–C169": 3.25, "C155–C169": 2.68, "C169–H183": 2.41}, "largest_move_of_a_host_atom_angstrom": {"within 5 Å": 1.7, "beyond": 0.12}, "localised_orbitals": [{"eV": 1.62, "spin": "both", "filling": 0.0, "share_on_the_near_atoms": 0.82, "largest_shares": {"C152": 0.34, "Cl281": 0.1, "C155": 0.07, "C169": 0.07}}], "included_correction_for_periodic_images_eV": 0.1}, {"charge": "0", "net_spin_moment_mu_B": 1, "atoms": [{"atom": "Cl281", "bonds_angstrom": {"C152": 1.719}, "iao_charge": 0.06}, {"atom": "C155", "bonds_angstrom": {"C152": 1.53, "Si172": 1.905, "Si140": 1.939, "Si173": 1.941}, "bond_angles_degrees": [98.6, 101.4, 108.6, 110.8, 114.2, 123.1], "iao_charge": -0.79, "iao_charge_in_the_clean_stack": -0.79}, {"atom": "C169", "bonds_angstrom": {"C152": 1.522, "Si177": 1.898, "Si137": 1.928, "Si166": 1.936}, "bond_angles_degrees": [98.5, 101.6, 109.1, 110.1, 115.0, 122.3], "iao_charge": -0.79, "iao_charge_in_the_clean_stack": -0.1}, {"atom": "C152", "bonds_angstrom": {"C169": 1.522, "C155": 1.53, "Cl281": 1.719}, "bond_angles_degrees": [112.9, 115.0, 130.8], "iao_charge": -0.09, "iao_charge_in_the_clean_stack": -0.79}, {"atom": "Si137", "bonds_angstrom": {"C124": 1.874, "C132": 1.883, "C121": 1.898, "C169": 1.928}, "bond_angles_degrees": [106.5, 107.0, 107.5, 109.4, 112.3, 114.4], "iao_charge": 1.04, "iao_charge_in_the_clean_stack": 1.03}, {"atom": "Si166", "bonds_angstrom": {"O264": 1.648, "C157": 1.872, "C151": 1.88, "C169": 1.936}, "bond_angles_degrees": [102.8, 107.3, 108.6, 110.3, 112.4, 115.2], "iao_charge": 1.27, "iao_charge_in_the_clean_stack": 1.27}, {"atom": "Si177", "bonds_angstrom": {"O246": 1.637, "C159": 1.867, "C154": 1.891, "C169": 1.898}, "bond_angles_degrees": [102.4, 104.5, 108.2, 112.7, 113.8, 115.3], "iao_charge": 1.28, "iao_charge_in_the_clean_stack": 1.26}, {"atom": "C153", "bonds_angstrom": {"H183": 1.092, "Si170": 1.824, "Si167": 1.84, "Si138": 1.857}, "bond_angles_degrees": [103.6, 105.0, 105.2, 112.0, 114.2, 115.4], "iao_charge": -1.06, "iao_charge_in_the_clean_stack": -0.8}], "distances_across_the_defect_angstrom": {"C155–C169": 2.78}, "new_bonds_angstrom": {"Si137–C169": 1.93, "C152–C155": 1.53, "C152–Cl281": 1.72, "C153–H183": 1.09, "Si166–C169": 1.94, "C169–Si177": 1.9}, "broken_bonds_angstrom": {"Si137–C152": 2.92, "C152–Si166": 3.04, "C152–Si177": 2.6, "C153–C169": 3.29, "C155–C169": 2.78, "C169–H183": 2.41}, "largest_move_of_a_host_atom_angstrom": {"within 5 Å": 1.75, "beyond": 0.12}, "hirshfeld_spins": {"C152": 0.45, "Cl281": 0.11}, "hyperfine_couplings_MHz": [{"atom": "C152", "isotope": "C-13", "isotropic": 116.0, "principal_values": [47.4, 48.3, 252.4]}, {"atom": "Si172", "isotope": "Si-29", "isotropic": -62.9, "principal_values": [-71.5, -59.2, -58.0]}, {"atom": "C153", "isotope": "C-13", "isotropic": 29.4, "principal_values": [23.3, 23.4, 41.5]}, {"atom": "Cl281", "isotope": "Cl-35", "isotropic": 3.7, "principal_values": [-19.8, -9.4, 40.1]}], "localised_orbitals": [{"eV": 1.22, "spin": "up", "filling": 1.0, "share_on_the_near_atoms": 0.81, "largest_shares": {"C152": 0.35, "Cl281": 0.12, "C155": 0.07, "C169": 0.07}}, {"eV": 3.38, "spin": "down", "filling": 0.0, "share_on_the_near_atoms": 0.72, "largest_shares": {"C152": 0.31, "Cl281": 0.09, "H183": 0.06}}], "included_correction_for_periodic_images_eV": 0.0}, {"charge": "−1", "net_spin_moment_mu_B": 0, "atoms": [{"atom": "Cl281", "bonds_angstrom": {"Si190": 2.421}, "iao_charge": -0.54}, {"atom": "C155", "bonds_angstrom": {"C169": 1.643, "Si173": 1.913, "Si140": 1.917, "Si172": 1.942}, "bond_angles_degrees": [103.5, 104.6, 107.0, 109.5, 115.0, 116.2], "iao_charge": -0.79, "iao_charge_in_the_clean_stack": -0.79}, {"atom": "C169", "bonds_angstrom": {"H183": 1.092, "C153": 1.637, "C155": 1.643, "C152": 1.643}, "bond_angles_degrees": [104.3, 105.3, 105.5, 113.2, 113.7, 113.8], "iao_charge": -0.1, "iao_charge_in_the_clean_stack": -0.1}], "distances_across_the_defect_angstrom": {"C155–C169": 1.64}, "new_bonds_angstrom": {"Si190–Cl281": 2.42}, "largest_move_of_a_host_atom_angstrom": {"within 5 Å": 0.38, "beyond": 0.12}, "localised_orbitals": [{"eV": -0.11, "spin": "both", "filling": 1.0, "share_on_the_near_atoms": 0.87, "largest_shares": {"Cl281": 0.55, "O280": 0.1}}, {"eV": 0.13, "spin": "both", "filling": 1.0, "share_on_the_near_atoms": 0.91, "largest_shares": {"Cl281": 0.68}}, {"eV": 0.22, "spin": "both", "filling": 1.0, "share_on_the_near_atoms": 0.91, "largest_shares": {"Cl281": 0.78}}], "included_correction_for_periodic_images_eV": 0.1, "near_atoms_angstrom": {"C169": [-0.5, 0.53, -0.35], "H183": [-0.52, 0.53, 0.74], "C152": [-0.88, -1.02, -0.76], "C155": [1.03, 0.96, -0.76], "Si177": [0.34, -2.39, -0.15], "C153": [-1.64, 1.61, -0.8], "Si172": [2.45, -0.18, -0.1], "C154": [2.08, -1.92, -0.74], "O246": [0.43, -2.59, 1.46], "Cl281": [-0.83, -0.29, 2.93], "Si137": [-0.91, -1.17, -2.68], "O234": [2.66, -0.1, 1.52], "Si140": [1.19, 1.01, -2.67], "Si166": [-2.63, -1.63, -0.26], "Si173": [1.54, 2.73, -0.22], "C124": [-0.49, 0.52, -3.35], "O233": [1.38, 2.87, 1.4], "O264": [-2.91, -1.69, 1.36], "O280": [1.53, 0.97, 3.63], "C132": [0.36, -2.43, -3.28], "C127": [2.5, -0.2, -3.29], "Si190": [0.15, 1.29, 4.47], "O249": [-1.09, 2.24, 3.97]}}], "higher_forms_with_the_passivant": {"charge +1": {"HSE06": [{"eV_higher": 0.03, "net_spin_moment_mu_B": 0, "new_bonds_angstrom": {"C155–H183": 1.07, "C169–Cl281": 1.71}, "broken_bonds_angstrom": {"C155–C169": 2.76, "C169–H183": 1.71}}], "r²SCAN": [{"eV_higher": 0.04, "net_spin_moment_mu_B": 0, "new_bonds_angstrom": {"C155–H183": 1.08, "C169–Cl281": 1.73}, "broken_bonds_angstrom": {"C155–C169": 2.75, "C169–H183": 1.68}}, {"eV_higher": 0.17, "net_spin_moment_mu_B": 0, "new_bonds_angstrom": {"C152–H183": 1.08, "C169–Cl281": 1.72}, "broken_bonds_angstrom": {"C152–C169": 2.73, "C169–H183": 1.66}}, {"eV_higher": 0.31, "net_spin_moment_mu_B": 0, "new_bonds_angstrom": {"H183–Cl281": 1.31}, "broken_bonds_angstrom": {"C169–H183": 3.12}}]}, "charge 0": {"HSE06": [{"eV_higher": 0.08, "net_spin_moment_mu_B": 1, "new_bonds_angstrom": {"C155–H183": 1.09, "C169–Cl281": 1.72}, "broken_bonds_angstrom": {"C155–C169": 2.75, "C169–H183": 1.67}}], "r²SCAN": [{"eV_higher": 0.08, "net_spin_moment_mu_B": 1, "new_bonds_angstrom": {"C155–H183": 1.1, "C169–Cl281": 1.74}, "broken_bonds_angstrom": {"C155–C169": 2.74, "C169–H183": 1.65}}, {"eV_higher": 0.25, "net_spin_moment_mu_B": 1, "new_bonds_angstrom": {"Si137–C169": 1.86, "C152–C153": 1.54, "C152–C155": 1.53, "C152–Cl281": 1.74, "Si166–C169": 1.83, "C169–Si177": 1.84}, "broken_bonds_angstrom": {"Si137–C152": 3.53, "C152–Si166": 3.7, "C152–C169": 2.72, "C152–Si177": 3.7, "C153–C169": 3.26, "C155–C169": 3.29}}, {"eV_higher": 0.43, "net_spin_moment_mu_B": 1, "new_bonds_angstrom": {"H183–Cl281": 1.31}, "broken_bonds_angstrom": {"C169–H183": 3.28}}, {"eV_higher": 0.54, "net_spin_moment_mu_B": 1}]}, "charge −1": {"r²SCAN": [{"eV_higher": 1.34, "net_spin_moment_mu_B": 0, "new_bonds_angstrom": {"Si137–C169": 1.92, "C152–C155": 1.58, "C152–H183": 1.1, "C152–Cl281": 1.8, "Si166–C169": 1.93, "C169–Si177": 1.87}, "broken_bonds_angstrom": {"Si137–C152": 2.88, "C152–Si166": 2.99, "C152–Si177": 2.76, "C153–C169": 3.44, "C155–C169": 2.82, "C169–H183": 2.13}}, {"eV_higher": 1.49, "net_spin_moment_mu_B": 0, "new_bonds_angstrom": {"C169–Cl281": 1.81}, "broken_bonds_angstrom": {"C155–C169": 2.7}}, {"eV_higher": 1.89, "net_spin_moment_mu_B": 0, "new_bonds_angstrom": {"C155–H183": 1.08, "C169–Cl281": 1.79}, "broken_bonds_angstrom": {"C155–C169": 3.04, "C169–H183": 1.96}}, {"eV_higher": 2.49, "net_spin_moment_mu_B": 0, "new_bonds_angstrom": {"H183–Cl281": 1.31}, "broken_bonds_angstrom": {"C169–H183": 3.32}}]}}, "charges_tried_and_not_held_with_the_passivant": {"r²SCAN": {"+3": "a hole lay in the stack's own filled states, wholly or in part", "+2": "a hole lay in the stack's own filled states, wholly or in part", "−2": "an electron lay in the stack's own empty states, wholly or in part", "−3": "an electron lay in the stack's own empty states, wholly or in part"}}, "run_times": ["r²SCAN relaxation in our DFT code, 21 runs (280 atoms): 35 to 249 s each on 16 vCPUs (AMD EPYC).", "search of the defect's forms with the learned potential PET-MAD, 4 runs (280 to 281 atoms): 281 to 764 s each on 16 vCPUs (AMD EPYC, Intel Xeon).", "r²SCAN single point with a search for lower states in our DFT code, 5 runs (280 atoms): 101 to 186 s each on 16 vCPUs (AMD EPYC).", "r²SCAN rough single points on the proposed forms in our DFT code, 6 runs (280 to 281 atoms): 27 to 103 s each on 16 vCPUs (AMD EPYC, AMD EPYC 9755, Intel Xeon).", "relaxations with a learned potential, and not DFT, 12 runs (280 to 281 atoms): 4 to 15 s each on one shared H100.", "HSE06 relaxation in our DFT code, 4 runs (280 atoms): 175 to 605 s each on 16 vCPUs (AMD EPYC).", "HSE06 single point with a search for lower states in our DFT code, 6 runs (280 atoms): 29 to 34 s each on one H200.", "HSE06 relaxation in our DFT code (280 atoms): 17 s on one H200.", "HSE06 relaxation in our DFT code, 6 runs (280 to 281 atoms): 15 to 25 s each on one H100.", "HISS single point with a search for lower states in our DFT code, 4 runs (280 to 281 atoms): 46 to 50 s each on one H100.", "HISS single point with a search for lower states in our DFT code, 5 runs (280 atoms): 44 to 52 s each on one H200.", "TASK single point with a search for lower states in our DFT code, 6 runs (280 atoms): 90 to 256 s each on 16 vCPUs (AMD EPYC).", "r²SCAN relaxation in our DFT code, 26 runs (280 to 281 atoms): 11 to 22 s each on one H100.", "r²SCAN single point with a search for lower states in our DFT code, 3 runs (281 atoms): 12 to 13 s each on one H100.", "HSE06 single point with a search for lower states in our DFT code, 3 runs (281 atoms): 31 to 37 s each on one H100.", "TASK single point with a search for lower states in our DFT code, 3 runs (281 atoms): 11 to 15 s each on one H100."]}